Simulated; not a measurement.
{"formula": "TiFeIn5", "space_group": "P4/mmm", "property": "magnetic ground state among collinear orders", "method": {"name": "r²SCAN", "program": "dft", "known_error": "On metals of V to Ni other than oxides and halides in our tests, it told rightly whether a magnet has a net moment or is an antiferromagnet in 82 of 96, made strong magnets' net moments 14% too large on average, and gave moments to 13 of 22 that have no magnetic order. Its competing phases and elements may have used any of our builds. Put on one zero, their energies agreed within 0.13 meV per atom in nine of ten, but about one magnetic run in fifty ended in another state."}, "notes": ["The moments are spins alone, and a site's is that within a sphere whose radius is about 0.4 of its atom's shortest bond.", "r²SCAN puts the magnetic metals Cr, Fe and Co too low in energy beside many of their compounds, so one that has been made can seem unstable, most of all where that element is among its competing phases.", "Plain r²SCAN's moments in the antiferromagnetic metals that we tested were about right where the measured ones are large, but 1 to 2 μB too high where those are about 2 μB or less. Plain r²SCAN also gives moments, small or large, to many metals that have no magnetic order."], "caution": "Some of these results are doubtful; see the notes after them.", "structure": {"cell": {"a": 4.463, "c": 7.301}, "sites": [["Ti", "1a", 0, 0, 0], ["Fe", "1b", 0, 0, 0.5], ["In", "1c", 0.5, 0.5, 0], ["In", "4i", 0, 0.5, 0.2927]], "relaxed_in": "r²SCAN", "starting_structure": "a guess, made by putting other elements into a known structure and scaling its cell"}, "values": {"magnetic_order": "antiferromagnetic", "kind_of_order_is_decided_in_this_method": true, "net_moment_μB_per_formula_unit": 0.0, "site_moments_μB": {"Ti": [0.46, -0.46], "Fe": [2.44, -2.44]}, "list_of_orders": [{"order": "spins opposed in all of the Fe–Fe pairs at 4.46 Å and all at 7.36 Å (0.1 μB on Ti)", "energy_meV_per_magnetic_atom": -155}, {"order": "spins opposed in all of the Fe–Ti pairs at 3.68 Å, all of the Ti–Ti pairs at 4.46 Å, all of the Fe–Fe pairs at 4.46 Å and none at 7.36 Å (1.0 μB on Ti)", "energy_meV_per_magnetic_atom": -150}, {"order": "spins opposed in all of the Fe–Ti pairs at 3.68 Å, half of the Ti–Ti pairs at 4.46 Å, half of the Fe–Fe pairs at 4.46 Å and none at 7.36 Å (0.9 μB on Ti)", "energy_meV_per_magnetic_atom": -75}, {"order": "Fe opposed to Ti (spins opposed in all of the Fe–Ti pairs at 3.68 Å, none of the Ti–Ti pairs at 4.46 Å, none of the Fe–Fe pairs at 4.46 Å and none at 7.36 Å) (1.0 μB on Ti)", "energy_meV_per_magnetic_atom": 0}]}, "ground_state": {"method": "r²SCAN", "program": "dft", "energy_above_hull_meV_per_atom": 130}, "notes_on_the_results": {"notes": ["By their coarse meshes of k-points, the list's energies can be several meV off.", "Spins are opposed in all of the Fe–Fe pairs at 4.46 Å and in none at 6.31 Å. The spins form alternating (111) layers, 2.9 Å apart.", "This is the lowest state found from 15 collinear starts. The list's distances and energies, per Fe, are from rougher runs with fewer k-points, on the structure relaxed from parallel spins. The order that ends lowest has half of Fe–Ti at 3.68 Å, all of Ti–Ti at 4.46 Å, all of Fe–Fe at 4.46 Å and all at 7.36 Å opposed. With the two compared states relaxed and with the full k-points, this state lies 154 meV per Fe below the state that parallel spins led to. Some spins of a parallel start turned over by themselves, so there is no relaxed parallel state to compare with. The list leaves out further states, from −48 up.", "In its magnetic order, a distortion shifts atoms by up to 0.02 Å, which is averaged out in the structure that is given."]}}